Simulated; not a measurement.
{"formula": "Rb3Ce2ScS6", "space_group": "C2/m", "property": "band gap", "method": {"name": "HSE06, without phonons or spin–orbit coupling", "program": "dft", "known_error": "We have no test on such magnets, and in our tests on 44 magnetic insulators of 3d metals HSE06 missed the measured gap by 0.7 eV on average."}, "notes": ["The least direct gap is taken within one spin.", "Coordinates of k are in the reciprocal axes of the conventional cell.", "The remaining notes are on the crystal's structure and ground state.", "r²SCAN leaves the 4f electron of trivalent Ce at the Fermi level, which can make an insulator a metal. A partly filled 4f shell has several states in r²SCAN, and a calculation can end in one that is up to 0.1 eV per atom above the lowest.", "r²SCAN+rVV10 can choose the wrong magnetic order, or give one to a crystal that really has none."], "caution": "The crystal's structure or ground state is in some doubt; see the notes after the results.", "structure": {"cell": {"a": 7.118, "b": 12.325, "c": 7.953, "beta": 107.4}, "sites": [["Rb", "2a", 0, 0, 0], ["Rb", "4g", 0, 0.33, 0], ["Ce", "4h", 0, 0.1664, 0.5], ["Sc", "2d", 0, 0.5, 0.5], ["S", "4i", 0.2534, 0, 0.6945], ["S", "8j", 0.2203, 0.3442, 0.6932]], "relaxed_in": "r²SCAN+rVV10", "starting_structure": "a calculated one from the Alexandria database"}, "values": {"band_gap_eV": 2.81, "gap_type": "indirect, but nearly direct", "valence_top_at": "zone-boundary point k = (0, 0, 0.5)", "conduction_bottom_at": "zone-boundary point k = (0, 1, 0)", "least_direct_gap_eV": 2.84, "least_direct_gap_at": "zone-boundary point k = (0, 1, 0)"}, "ground_state": {"method": "r²SCAN+rVV10", "program": "dft", "energy_above_hull_meV_per_atom": 22, "band_gap_eV": 0.58, "magnetic_order": "ferromagnetic", "kind_of_order_is_decided_in_this_method": false}, "notes_on_the_results": {"notes": ["Both edges belong to the majority spin.", "The remaining notes are on the crystal's structure and ground state.", "The magnetic order is undecided, since the lowest states are too close to rank with confidence.", "The gap depends on the order: in r²SCAN+rVV10 and on the same k-points, another state, with opposed spins and no net moment, has a gap that is 0.09 eV wider."]}, "run_times": {"this_property": ["HSE06 single point with band energies (12 atoms, 3×3×3 k-mesh, bands at 5 k-points, spin-polarised): 5.1 min on 16 vCPUs (Intel Xeon)."]}}